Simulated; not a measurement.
{"material": "HfO2 with Y on 6.25% of the cation sites and P on 6.25% of the cation sites, stress-free", "wanted": "its permittivity, stiffness and piezoelectric constants", "series": ["HfO2 with 2 Y on cation sites and 2 X on cation sites, in a cell of 32 formula units, stress-free: the element X changes", "Fluorite oxides with 2 Y on cation sites and 2 P on cation sites, in a cell of 32 formula units, stress-free: the host changes", "HfO2 with 2 X on cation sites and 2 P on cation sites, in a cell of 32 formula units, stress-free: the element X changes", "HfO2 with n Y on cation sites and n P on cation sites, in a cell of 32 formula units, stress-free: the number n changes"], "method": "Plane-wave PAW DFT in our DFT code, at 0 K, in a neutral periodic cell of 32 formula units, Hf28Y2P2O64, with a smooth cutoff centred at 570 eV (510 in HSE06). Structures were searched with the learned potential PET-MAD, and relaxed on the forces of r²SCAN+rVV10. The cations are in one fixed quasi-random arrangement. The search for the tetragonal phase leans against forms in which Hf and Zr lose their eighth bond, so such a form can lie lower. The cell's edges are relaxed and its angles held, but for the monoclinic one. Values in r²SCAN, PBEsol, LDA and HSE06 are each relaxed again in that functional, on its own lattice. Gaps are between the last filled and the first empty level on four k-points that include Γ, after a search for lower electronic states. Optical permittivities and Born charges are by perturbation theory, on k-points that our DFT code refines. The ions' harmonic response, the stiffness and the Berry phases are by finite differences on the k-point (¼, ¼, ¼), and in HSE06 on those four points.", "definitions": "Permittivities are relative and at fixed strain, stiffnesses are at fixed field, and piezoelectric constants are the proper ones. All are those of one domain, with no part from moving walls, hopping defects or a change of phase. Axes 1, 2 and 3 are x, y and z, which lie along or near each cell's a, b and c. In the polar phase a is the long axis, and c points along the polarisation as counted from the fluorite structure. The tetragonal phase has a cell like the fluorite's, and its fourfold axis is that of its largest shift, which is usually a. d33f is along c, with the plane across it clamped. A mean is a third of the trace. The effective polar frequency is that at which one vibration with all the Born charges' strength would give the ions' part of the permittivity. The shifts are means along axis 3, for a field or a strain along it, and linearity is tested only there. Coordinations are Hoppe's effective ones.", "known_errors": ["Mean errors of r²SCAN+rVV10 against measurements at room temperature, with marks that were set beforehand: monoclinic and polar fluorites' static permittivity, 17% on 4 values (mark 25%); bulk yttria-stabilised zirconia's static permittivity, 21% on 4 values (mark 20%) and 44% on 1 change with doping, which misses; doped tetragonal and cubic films' static permittivity, 41% on 6 values (mark 25%), which misses; yttria-stabilised zirconia's optical permittivity, 9% on 1 value (mark 10%).", "For HfO2 and its alloys alone, the sizes were off by these amounts: static permittivity −31 to +145% (8 values).", "For ZrO2 and its alloys alone, the sizes were off by these amounts: static permittivity −11 to +27% (6 values); optical permittivity +9% (1 value).", "Laboratories differ by up to about half on these permittivities. Stiffnesses, piezoelectric constants, strained films and uncompensated vacancies weren't checked against measurements.", "Against denser k-meshes, in one or two doped cells, the semilocal permittivities, stiffnesses and e33 moved by 0.2% at most, and the shears' e by under 2%, but the one k-point splits tetragonal HfO2's two equal principal values by up to 6%.", "In 16 polar cells VASP, along our DFT code's patterns of shifts, differed on average by 2.9% in the ions' part of ε33, 3.7% in e33 and 0.6% in C33.", "In 3 doped hafnias, the standard deviation between two or three quasi-random arrangements was 0 to 2% in the monoclinic phase's mean static permittivity, 1 to 5% in the polar one's, 18 to 39% in the tetragonal one's and 7 to 43% in e33.", "In 5 doped zirconias, the standard deviation between two or three quasi-random arrangements was 0 to 1% in the monoclinic phase's mean static permittivity, 1 to 10% in the polar one's, 2 to 7% in the tetragonal one's and 3 to 32% in e33."], "doubts": ["Some of these results are doubtful; see the notes after them."], "phases": {"polar orthorhombic (Pca2₁)": {"mean_static_permittivity": {"r²SCAN+rVV10": 25.8, "r²SCAN": 26.0, "PBEsol": 27.8, "LDA": 26.2}, "static_permittivity_11_22_33": {"r²SCAN+rVV10": [19.7, 26.0, 31.7], "r²SCAN": [20.3, 26.1, 31.6], "PBEsol": [21.4, 28.2, 33.7], "LDA": [19.6, 25.4, 33.6]}, "mean_optical_permittivity": {"r²SCAN+rVV10": 4.52, "r²SCAN": 4.49, "PBEsol": 4.9, "LDA": 4.94}, "e33_C_per_m2": {"r²SCAN+rVV10": -1.86, "r²SCAN": -1.52, "PBEsol": -1.79, "LDA": -1.86}, "e31_C_per_m2": {"r²SCAN+rVV10": -1.0, "r²SCAN": -1.38, "PBEsol": -0.98, "LDA": -0.2}, "e32_C_per_m2": {"r²SCAN+rVV10": -1.93, "r²SCAN": -1.6, "PBEsol": -1.84, "LDA": -1.97}, "e15_C_per_m2": {"r²SCAN+rVV10": -0.03, "r²SCAN": -0.05, "PBEsol": 0.06, "LDA": -0.09}, "e24_C_per_m2": {"r²SCAN+rVV10": 0.28, "r²SCAN": 0.28, "PBEsol": 0.32, "LDA": 0.69}, "d33_pm_per_V": {"r²SCAN+rVV10": -3.9, "r²SCAN": -2.7, "PBEsol": -3.9, "LDA": -5.6}, "d31_pm_per_V": {"r²SCAN+rVV10": -0.2, "r²SCAN": -2.6, "PBEsol": 0.2, "LDA": 4.8}, "d32_pm_per_V": {"r²SCAN+rVV10": -5.5, "r²SCAN": -2.9, "PBEsol": -5.0, "LDA": -5.3}, "d15_pm_per_V": {"r²SCAN+rVV10": 0.0, "r²SCAN": -0.8, "PBEsol": 2.6, "LDA": -3.2}, "d24_pm_per_V": {"r²SCAN+rVV10": 1.8, "r²SCAN": 4.2, "PBEsol": 4.2, "LDA": 12.8}, "d33f_pm_per_V": {"r²SCAN+rVV10": -5.64, "r²SCAN": -4.51, "PBEsol": -5.51, "LDA": -5.72}, "C11_C22_C33_GPa": {"r²SCAN+rVV10": [296, 322, 341], "r²SCAN": [274, 333, 344], "PBEsol": [284, 311, 327], "LDA": [314, 334, 359]}, "C23_C13_C12_GPa": {"r²SCAN+rVV10": [108, 102, 116], "r²SCAN": [119, 97, 115], "PBEsol": [109, 104, 116], "LDA": [119, 122, 127]}, "C44_C55_C66_GPa": {"r²SCAN+rVV10": [62, 34, 84], "r²SCAN": [58, 43, 78], "PBEsol": [53, 37, 75], "LDA": [61, 42, 85]}, "Hill_bulk_and_shear_moduli_GPa": {"r²SCAN+rVV10": [175, 69], "r²SCAN": [178, 72], "PBEsol": [174, 66], "LDA": [192, 73]}, "gap_eV": {"r²SCAN+rVV10": 4.73, "r²SCAN": 4.78, "PBEsol": 4.18, "LDA": 4.09}, "lattice_constants_A": {"r²SCAN+rVV10": [5.269, 5.059, 5.089], "r²SCAN": [5.29, 5.073, 5.104], "PBEsol": [5.266, 5.06, 5.088], "LDA": [5.206, 5.008, 5.039]}, "no_value": {"HSE06": "It distorted past our own limits for counting it as that phase, or changed its variant. It ended 0.32 Å rms from the pure polar phase, with 7 atoms over 0.7 Å from its sites, and 24% of the way to the monoclinic phase."}, "what_explains_them_in_r²SCAN+rVV10": {"volume_per_cation_site_A3": 33.91, "density_g_per_cm3": 9.583, "by_element": {"Y": {"coordination": 6.3, "bond_A": 2.255, "bader_charge_e": 2.26, "mean_born_charge_e": 4.02, "shift_against_O_pm_per_MV_per_cm": 1.74, "shift_against_O_pm_per_percent_of_strain": -2.4}, "Hf": {"coordination": 6.3, "bond_A": 2.116, "bader_charge_e": 2.73, "mean_born_charge_e": 5.16, "shift_against_O_pm_per_MV_per_cm": 1.33, "shift_against_O_pm_per_percent_of_strain": -1.35}, "P": {"coordination": 4.0, "bond_A": 1.558, "bader_charge_e": 3.85, "mean_born_charge_e": 3.98, "shift_against_O_pm_per_MV_per_cm": -0.56, "shift_against_O_pm_per_percent_of_strain": 0.23}, "O": {"coordination": 2.9, "bond_A": 2.048, "bader_charge_e": -1.38, "mean_born_charge_e": -2.51}}, "largest_shear_stress_that_the_held_shape_leaves_GPa": 2.7, "anions'_mean_polar_shift_A": 0.214, "effective_polar_frequency_per_cm": 266, "ions'_part_of_the_permittivity_33": {"linear": 27.2, "between fields of ±1 MV/cm": 27.6}, "with_the_ions_clamped": {"e33_C_per_m2": 0.46, "C33_GPa": 453}, "ions'_part_of_e33_C_per_m2": {"linear": -2.32, "between strains of ±0.5%": -2.42}}}, "tetragonal (P4₂/nmc)": {"mean_static_permittivity": {"r²SCAN+rVV10": 30.7, "r²SCAN": 30.7, "PBEsol": 32.1, "LDA": 33.5, "HSE06": 29.5}, "static_permittivity's_principal_values": {"r²SCAN+rVV10": [22.0, 33.6, 36.6], "r²SCAN": [22.5, 33.6, 36.1], "PBEsol": [23.2, 35.3, 37.9], "LDA": [22.4, 36.0, 42.3], "HSE06": [22.4, 31.6, 34.7]}, "mean_optical_permittivity": {"r²SCAN+rVV10": 4.56, "r²SCAN": 4.54, "PBEsol": 4.95, "LDA": 4.97, "HSE06": 4.27}, "Hill_bulk_and_shear_moduli_GPa": {"r²SCAN+rVV10": [212, 59]}, "gap_eV": {"r²SCAN+rVV10": 4.99, "r²SCAN": 4.99, "PBEsol": 4.42, "LDA": 4.43, "HSE06": 6.17}, "lattice_constants_A": {"r²SCAN+rVV10": [5.173, 5.093, 5.06], "r²SCAN": [5.191, 5.106, 5.073], "PBEsol": [5.168, 5.093, 5.06], "LDA": [5.114, 5.05, 5.015], "HSE06": [5.186, 5.108, 5.075]}, "share_of_Hf_and_Zr_with_eight_bonds_of_those_that_vacancies_allow": {"r²SCAN+rVV10": 0.5, "r²SCAN": 0.46, "PBEsol": 0.5, "LDA": 0.54, "HSE06": 0.46}, "what_explains_them_in_r²SCAN+rVV10": {"volume_per_cation_site_A3": 33.33, "density_g_per_cm3": 9.75, "by_element": {"Y": {"coordination": 7.3, "bond_A": 2.301, "bader_charge_e": 2.27, "mean_born_charge_e": 3.96, "shift_against_O_pm_per_MV_per_cm": 1.17}, "Hf": {"coordination": 6.4, "bond_A": 2.122, "bader_charge_e": 2.74, "mean_born_charge_e": 5.21, "shift_against_O_pm_per_MV_per_cm": 1.45}, "P": {"coordination": 4.0, "bond_A": 1.56, "bader_charge_e": 3.87, "mean_born_charge_e": 4.04, "shift_against_O_pm_per_MV_per_cm": -0.58}, "O": {"coordination": 3.0, "bond_A": 2.057, "bader_charge_e": -1.39, "mean_born_charge_e": -2.53}}, "largest_shear_stress_that_the_held_shape_leaves_GPa": 0.4, "anions'_mean_tetragonal_shift_along_a_b_c_A": [0.28, 0.13, 0.03], "effective_polar_frequency_per_cm": 242, "ions'_part_of_the_permittivity_33": {"linear": 30.1, "between fields of ±1 MV/cm": 31.3}}}, "monoclinic (P2₁/c)": {"mean_static_permittivity": {"r²SCAN+rVV10": 17.0, "r²SCAN": 17.5, "PBEsol": 17.9, "LDA": 16.8, "HSE06": 17.1}, "static_permittivity's_principal_values": {"r²SCAN+rVV10": [14.3, 16.6, 20.1], "r²SCAN": [14.7, 16.9, 20.9], "PBEsol": [15.1, 17.4, 21.1], "LDA": [14.3, 16.6, 19.6], "HSE06": [14.4, 16.3, 20.5]}, "mean_optical_permittivity": {"r²SCAN+rVV10": 4.39, "r²SCAN": 4.36, "PBEsol": 4.75, "LDA": 4.78, "HSE06": 4.1}, "Hill_bulk_and_shear_moduli_GPa": {"r²SCAN+rVV10": [189, 86]}, "gap_eV": {"r²SCAN+rVV10": 4.39, "r²SCAN": 4.44, "PBEsol": 3.83, "LDA": 3.78, "HSE06": 5.58}, "lattice_constants_A": {"r²SCAN+rVV10": [5.348, 5.146, 5.15], "r²SCAN": [5.368, 5.166, 5.158], "PBEsol": [5.346, 5.147, 5.155], "LDA": [5.29, 5.093, 5.119], "HSE06": [5.372, 5.179, 5.156]}, "what_explains_them_in_r²SCAN+rVV10": {"angles_deg": [90.0, 90.0, 99.9], "volume_per_cation_site_A3": 34.92, "density_g_per_cm3": 9.306, "by_element": {"Y": {"coordination": 6.0, "bond_A": 2.232, "bader_charge_e": 2.24, "mean_born_charge_e": 3.95, "shift_against_O_pm_per_MV_per_cm": 0.52}, "Hf": {"coordination": 6.5, "bond_A": 2.117, "bader_charge_e": 2.72, "mean_born_charge_e": 5.1, "shift_against_O_pm_per_MV_per_cm": 0.54}, "P": {"coordination": 4.0, "bond_A": 1.555, "bader_charge_e": 3.86, "mean_born_charge_e": 4.07, "shift_against_O_pm_per_MV_per_cm": 0.02}, "O": {"coordination": 3.0, "bond_A": 2.049, "bader_charge_e": -1.38, "mean_born_charge_e": -2.48}}, "largest_shear_stress_that_the_held_shape_leaves_GPa": 3.5, "effective_polar_frequency_per_cm": 341, "ions'_part_of_the_permittivity_33": {"linear": 12.8, "between fields of ±1 MV/cm": 12.8}}}}, "changes": {"from": "HfO2, stress-free", "the polar phase's mean static permittivity": {"r²SCAN+rVV10": 4.9, "r²SCAN": 4.4, "PBEsol": 5.5, "LDA": 5.1, "methods_agree_on_the_sign": "yes"}, "the polar phase's e33, in C/m²": {"r²SCAN+rVV10": -0.46, "r²SCAN": -0.25, "PBEsol": -0.45, "LDA": -0.39, "methods_agree_on_the_sign": "yes"}, "the polar phase's d33 with its plane clamped, in pm/V": {"r²SCAN+rVV10": -2.22, "r²SCAN": -1.41, "PBEsol": -2.09, "LDA": -2.08, "methods_agree_on_the_sign": "yes"}, "the tetragonal phase's mean static permittivity": {"r²SCAN+rVV10": -48.9, "r²SCAN": -91.4, "PBEsol": -53.3, "LDA": -22.7, "HSE06": -51.8, "methods_agree_on_the_sign": "yes"}, "the monoclinic phase's mean static permittivity": {"r²SCAN+rVV10": -0.3, "r²SCAN": -0.1, "PBEsol": -0.3, "LDA": -0.7, "HSE06": 0.1, "methods_agree_on_the_sign": "too close to tell"}}, "r²SCAN+rVV10_structure_of_the_polar_phase": {"cell_A": [[10.537, 0.0, 0.0], [0.0, 10.117, 0.0], [0.0, 0.0, 10.177]], "fractional_positions": {"Y": "0.9884 0.9935 0.9940; 0.4761 0.4963 0.4843", "Hf": "0.9832 0.9898 0.5081; 0.0161 0.7537 0.7413; 0.0170 0.7572 0.2494; 0.9848 0.4793 0.0052; 0.9778 0.4860 0.4974; 0.0172 0.2574 0.7582; 0.0123 0.2400 0.2431; 0.7623 0.9861 0.7583; 0.7738 0.9861 0.2490; 0.7347 0.7587 0.0020; 0.7229 0.7752 0.4974; 0.7663 0.5079 0.2404; 0.7352 0.2655 0.0110; 0.7463 0.2586 0.5270; 0.4903 0.9903 0.9894; 0.4829 0.9991 0.5116; 0.5009 0.7485 0.7406; 0.5147 0.7652 0.2439; 0.4869 0.4839 0.0098; 0.5014 0.2570 0.7617; 0.2572 0.9939 0.7496; 0.2641 0.9955 0.2389; 0.2310 0.7551 0.9935; 0.2320 0.7596 0.4949; 0.2664 0.4888 0.7513; 0.2638 0.5007 0.2365; 0.2406 0.2630 0.0118; 0.2272 0.2600 0.5007", "P": "0.7670 0.5451 0.7138; 0.5590 0.2031 0.2861", "O": "0.8613 0.8392 0.8682; 0.8772 0.8520 0.6241; 0.8642 0.8561 0.3748; 0.8778 0.8509 0.1277; 0.9004 0.5553 0.7851; 0.8073 0.6014 0.5762; 0.9320 0.5951 0.3226; 0.8270 0.5947 0.0592; 0.8813 0.3277 0.8992; 0.9027 0.3377 0.6160; 0.8120 0.3899 0.3948; 0.8891 0.3659 0.1450; 0.9211 0.0872 0.8101; 0.8157 0.0853 0.5808; 0.9251 0.0977 0.3449; 0.8323 0.1124 0.1051; 0.6083 0.8627 0.8708; 0.6272 0.9085 0.6248; 0.6119 0.8991 0.3727; 0.6393 0.9043 0.1180; 0.6841 0.6372 0.7981; 0.5663 0.6749 0.5677; 0.6748 0.6587 0.3287; 0.5744 0.6609 0.0736; 0.5975 0.3595 0.8946; 0.6856 0.4215 0.6691; 0.5624 0.3406 0.3476; 0.6469 0.4147 0.1183; 0.6630 0.1146 0.8827; 0.5782 0.1748 0.5947; 0.6830 0.1445 0.3511; 0.5761 0.1711 0.1391; 0.3612 0.8602 0.8735; 0.3807 0.8641 0.6241; 0.3632 0.8775 0.3745; 0.3920 0.8614 0.1201; 0.4330 0.5883 0.8286; 0.3169 0.6103 0.5908; 0.4226 0.6089 0.3072; 0.3214 0.5983 0.0636; 0.3590 0.3550 0.8776; 0.3879 0.3581 0.6328; 0.3155 0.3934 0.3897; 0.3770 0.3646 0.1264; 0.4252 0.0891 0.8230; 0.3245 0.0995 0.5787; 0.4466 0.1190 0.3370; 0.3361 0.0949 0.0730; 0.1169 0.8832 0.8641; 0.1309 0.8845 0.6240; 0.1090 0.8953 0.3738; 0.1439 0.8840 0.1265; 0.1639 0.6460 0.8252; 0.0623 0.6555 0.5681; 0.1774 0.6582 0.3265; 0.0686 0.6537 0.0731; 0.1182 0.3934 0.8799; 0.1367 0.3938 0.6284; 0.0745 0.3648 0.3842; 0.1289 0.3941 0.1298; 0.1762 0.1511 0.8386; 0.0767 0.1435 0.5885; 0.1877 0.1526 0.3286; 0.0922 0.1500 0.0907"}}, "notes_on_the_results": {"doubts": ["In every method the tetragonal cell has distorted with the cell's own period, and only 46 to 54% of the Hf and Zr that could have eight bonds keep them. That can halve its permittivity."]}, "run_times": ["one phase's search with PET-MAD, and its r²SCAN+rVV10 relaxations in our DFT code, 6 runs (96 atoms): 266 to 720 s each on 8 vCPUs (Intel Xeon).", "r²SCAN+rVV10 relaxations and responses to fields and strains, for 3 phases, in our DFT code (96 atoms): 4,155 s on 16 vCPUs (AMD EPYC).", "the phases relaxed again in r²SCAN, in our DFT code, with steps from PET-MAD (96 atoms): 335 s on 8 vCPUs (Intel Xeon).", "r²SCAN relaxations and responses to fields and strains, for 3 phases, in our DFT code (96 atoms): 2,547 s on 16 vCPUs (Intel Xeon).", "the phases relaxed again in PBEsol, in our DFT code, with steps from PET-MAD (96 atoms): 214 s on 8 vCPUs (Intel Xeon).", "PBEsol relaxations and responses to fields and strains, for 3 phases, in our DFT code (96 atoms): 2,484 s on 16 vCPUs (Intel Xeon).", "the phases relaxed again in LDA, in our DFT code, with steps from PET-MAD (96 atoms): 382 s on 8 vCPUs (Intel Xeon).", "LDA relaxations and responses to fields and strains, for 3 phases, in our DFT code (96 atoms): 4,432 s on 16 vCPUs (Intel Xeon).", "HSE06 relaxations and responses to fields and strains, for 3 phases, in our DFT code (96 atoms): 557 s on one H100."]}